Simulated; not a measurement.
{"title": "The resistivity that dilute W adds to NbSi2", "method": "Plane-wave PAW DFT in our DFT code, at 570 eV with a Fermi–Dirac smearing of 0.1 eV. In a small cell of 72 sites, r²SCAN relaxed each defect from one or more shaken starts with no symmetry, and the lowest end was searched for lower electronic and magnetic states in each functional but LAK, which is run without spin, and only where r²SCAN finds no moment. A moment that gains under 0.01 eV is dropped. That form, and up to two within 0.2 eV of it, were then relaxed with their symmetry held in a large cell of 243 sites at the crystal's own lattice, which chose between them. The resistivity is that of a lone defect in the infinite metal, to all orders in the large cell's self-consistent potential (on 3×3×3 k-points), and is averaged over its equivalent sites and orientations. One at.% is one defect for each 100 of the crystal's atoms. PBEsol, RPBE and LAK take the same structure, scaled to their own volume of the crystal. It's the cold, dilute limit, with no phonons, clusters or Kondo effect, and with no spin–orbit coupling unless that is named.", "our tests": "In our r²SCAN tests on about ten symmetric defects in six good metals, a denser mesh or a smearing of 0.04 eV changed the resistivity by at most 2%, and a cell of half the size by at most 4% (or 5% for one very weak scatterer). On 28 impurities' places, about twice as many fresh starts of the same kinds found nothing lower by more than about 0.01 eV, but other kinds of start often did. The functionals' spread is no bound on the error. Where H, B, C, N, O, F, P, S, Cl or Ar stands for a host atom, it was also searched from farther off that site. That found a lower form or pair at about one site in five, as their records say. Other guests had that search only in a few roomy hosts. About 600 of the searched sites also had a wider search in VASP, which led to a still lower form or pair at about 4% of them, so some of the rest probably have one too.", "lab check": "This method passed its lab check on elemental metals. The main method differed from the measured residual resistivities of 67 solutes and vacancies, in 12 elemental metals, by 30% on average, where our limit for passing is 35%. The 6 vacancies were off by a factor of 1.6 on average (5 too high), and the 12 solutes in cobalt by a factor of 1.6 on average (11 too low). The worst was a magnetic solute, too low by a factor of 4.9 in r²SCAN, but within a quarter in three other functionals. The main method differed from 6 less certain values, among them Ru's only two, by a factor of 2.3 on average. We found no measurement for Rh, Ir or a compound.", "host": {"formula": "NbSi2", "structure": "C40", "space group": "P6_222 (180)", "a, b and c in r²SCAN, Å": [4.793, 4.793, 6.585]}, "defects": [{"defect": "W on the Nb site", "the added resistivity in the dilute limit, in µΩ·cm per at.%, as a mean over directions": {"r²SCAN": 9.88, "PBEsol": 9.61, "RPBE": 9.68, "LAK": 9.77}, "the methods' range, as % of their mean": 3, "that resistivity along each axis, in r²SCAN": {"a": 11.6, "c": 6.35}, "that resistivity from the small cell, in r²SCAN": {"relaxed": 9.19, "with the host's atoms left on their sites": 7.29, "relaxed, with spin–orbit coupling": 9.25}, "the relaxed defect, in r²SCAN": {"nearest atoms' distances from it, Å (and those of their sites in the perfect crystal)": ["4 Si at 2.59 (2.61)", "4 Si at 2.72 (2.73)", "2 Si at 2.81 (2.83)"], "largest move of a host atom, Å": 0.02, "swelling of the crystal at a fixed number of sites, Å³, from the stress": -4.1, "Bader charge, e": 0.21, "host atoms' median Bader charges, e": {"Nb": 0.9, "Si": -0.45}}, "search": {"starts": 1}}, {"defect": "W on the Si site", "the added resistivity in the dilute limit, in µΩ·cm per at.%, as a mean over directions": {"r²SCAN": 67.7, "PBEsol": 70.3, "RPBE": 69.4, "LAK": 65.1}, "the methods' range, as % of their mean": 8, "that resistivity along each axis, in r²SCAN": {"a": 76.3, "c": 50.5}, "that resistivity from the small cell, in r²SCAN": {"relaxed": 67.0, "with the host's atoms left on their sites": 67.7, "relaxed, with spin–orbit coupling": 66.9}, "the relaxed defect, in r²SCAN": {"nearest atoms' distances from it, Å (and those of their sites in the perfect crystal)": ["2 Si at 2.63 (2.60)", "2 Nb at 2.67 (2.58)", "1 Nb at 2.71 (2.69)", "2 Si at 2.73 (2.76)", "1 Si at 2.77 (2.78)", "2 Nb at 2.80 (2.81)", "2 Si at 3.22 (3.24)", "2 Si at 3.24 (3.26)"], "largest move of a host atom, Å": 0.1, "distance from the site's middle, Å": 0.14, "swelling of the crystal at a fixed number of sites, Å³, from the stress": 6.1, "Bader charge, e": -0.03, "host atoms' median Bader charges, e": {"Nb": 0.9, "Si": -0.45}}, "search": {"starts": 1}}], "where it sits": {"about": "Each place's energy over the lowest one's, in eV, with any host atom that it replaces returned to the crystal. Vibrations are left out, and this doesn't say how much dissolves. The energies depend on the host's chemical potentials, and are given at the two outer bounds, where one of its own point defects costs nothing. A compound that forms a second phase first can stop an eV or more short of either. A functional is left out if those defects lack it, or if in it they would form by themselves. A place that is lowest at both bounds is lowest at any composition, and otherwise these don't settle it.", "at the bound that is rich in Nb": {"on the Nb site": {"r²SCAN": 0.18, "PBEsol": 0.21, "RPBE": 0.23}, "on the Si site": {"r²SCAN": 0.0, "PBEsol": 0.0, "RPBE": 0.0}}, "at the bound that is rich in Si": {"on the Nb site": {"r²SCAN": 0.0, "PBEsol": 0.0, "RPBE": 0.0}, "on the Si site": {"r²SCAN": 6.63, "PBEsol": 6.33, "RPBE": 6.06}}, "halfway between those": {"on the Nb site": {"r²SCAN": 0.0, "PBEsol": 0.0, "RPBE": 0.0}, "on the Si site": {"r²SCAN": 3.23, "PBEsol": 3.06, "RPBE": 2.91}}}, "series": ["The resistivity of W in place of an atom in conductors for wiring", "The resistivity of foreign atoms on the Nb site of NbSi2", "The resistivity of foreign atoms on the Si site of NbSi2"], "structures, in r²SCAN": {"crystal": {"primitive vectors, Å": [[4.7934, 0.0, 0.0], [-2.3967, 4.1512, 0.0], [0.0, 0.0, 6.585]], "atoms, Å": ["Nb -1.1984 2.0756 1.0975", "Nb 1.1984 2.0756 5.4875", "Nb 2.3967 0 3.2925", "Si 2.3967 2.8337 3.2925", "Si -1.2557 3.4925 5.4875", "Si 1.2557 3.4925 1.0975", "Si 0 1.3176 3.2925", "Si 3.6524 0.6588 5.4875", "Si 1.141 0.6588 1.0975"], "supercell, in primitive vectors": [[3, 0, 0], [0, 3, 0], [0, 0, 3]]}, "W on the Nb site": {"place in the crystal, Å": [-1.198, 2.076, 1.097], "nearest atoms, from there": ["W 0 0 0", "Si 1.184 -0.755 2.178", "Si -0.062 1.403 -2.178", "Si -1.184 0.755 2.178", "Si 0.062 -1.403 -2.178", "Si 2.329 -1.403 -0.005", "Si -0.05 2.718 0.005", "Si -2.329 1.403 -0.005", "Si 0.05 -2.718 0.005", "Si 2.436 1.407 0", "Si -2.436 -1.407 0", "Nb 2.402 -0.003 -2.196", "Nb 1.199 2.081 2.196", "Nb -1.199 -2.081 2.196", "Nb -2.402 0.003 -2.196", "Si -1.197 3.388 2.194", "Si 2.336 -2.731 -2.194", "Si -2.336 2.731 -2.194", "Si 1.197 -3.388 2.194", "Si 3.592 0.763 2.193", "Si 2.457 2.729 -2.193", "Si -3.592 -0.763 2.193", "Si -2.457 -2.729 -2.193", "Si -0.058 1.415 4.388", "Si 1.197 -0.758 -4.388", "Si 0.058 -1.415 4.388", "Si -1.197 0.758 -4.388"]}, "W on the Si site": {"place in the crystal, Å": [2.397, 2.834, 3.292], "nearest atoms, from there": ["W 0 -0.142 0", "Si -1.147 0.656 -2.23", "Si 1.147 0.656 2.23", "Si 0 2.626 0", "Nb -1.223 -0.768 2.288", "Nb 1.223 -0.768 -2.288", "Nb -2.396 1.314 -0.031", "Nb 2.396 1.314 0.031", "Si -2.373 -1.492 0.008", "Si 2.373 -1.492 -0.008", "Nb 0 -2.854 0", "Si -1.127 1.964 2.185", "Si 1.127 1.964 -2.185", "Si 1.238 -2.137 2.205", "Si -1.238 -2.137 -2.205", "Nb -1.194 3.4 -2.202", "Nb 1.194 3.4 2.202", "Nb -3.611 -0.762 -2.204", "Nb 3.611 -0.762 2.204", "Si -3.647 0.655 2.202", "Si 3.647 0.655 -2.202", "Si -1.264 -3.491 2.218", "Si 1.264 -3.491 -2.218", "Si -1.131 0.676 4.427", "Si 1.131 0.676 -4.427", "Nb -1.193 -0.761 -4.418", "Nb 1.193 -0.761 4.418"]}}, "run_times": ["r²SCAN relaxation of the perfect crystal in our DFT code (9 atoms): 15 s on 8 vCPUs (AMD EPYC).", "r²SCAN relaxations from several starts, without symmetry, in our DFT code, 2 runs (72 atoms): 483 to 1,084 s each on 16 vCPUs (Intel Xeon).", "r²SCAN search for lower electronic states in our DFT code, 2 runs (72 atoms): 442 to 1,077 s each on 16 vCPUs (Intel Xeon, Intel Xeon 6975P-C).", "PBEsol stresses of the perfect crystal, for its volume, in our DFT code (9 atoms): 25 s on 8 vCPUs (AMD EPYC).", "PBEsol search for lower electronic states in our DFT code, 2 runs (72 atoms): 105 to 161 s each on 16 vCPUs (AMD EPYC, AMD EPYC 9R45).", "RPBE stresses of the perfect crystal, for its volume, in our DFT code (9 atoms): 24 s on 8 vCPUs (AMD EPYC).", "RPBE search for lower electronic states in our DFT code, 2 runs (72 atoms): 362 to 910 s each on 16 vCPUs (Intel Xeon).", "r²SCAN relaxation in our DFT code (243 atoms): 732 s on 16 vCPUs (Intel Xeon).", "r²SCAN residual resistivity in our DFT code, 6 runs (72 to 243 atoms): 104 to 1,434 s each on 16 vCPUs (AMD EPYC, AMD EPYC 9755, Intel Xeon 6975P-C, Intel Xeon Platinum 8488C).", "PBEsol residual resistivity in our DFT code, 2 runs (243 atoms): 773 to 1,384 s each on 16 vCPUs (Intel Xeon, Intel Xeon Platinum 8124M).", "RPBE residual resistivity in our DFT code, 2 runs (243 atoms): 360 to 554 s each on 16 vCPUs (AMD EPYC 9R45, Intel Xeon 6975P-C).", "LAK stresses of the perfect crystal, for its volume, in our DFT code (9 atoms): 34 s on 8 vCPUs (AMD EPYC).", "LAK residual resistivity in our DFT code (243 atoms): 607 s on 16 vCPUs (Intel Xeon).", "r²SCAN+SOC residual resistivity in our DFT code (72 atoms): 820 s on 16 vCPUs (Intel Xeon).", "r²SCAN single point on the perfect supercell in our DFT code, 2 runs (72 to 243 atoms): 20 to 67 s each on 16 vCPUs (AMD EPYC).", "PBEsol single point on the perfect supercell in our DFT code (243 atoms): 39 s on 16 vCPUs (AMD EPYC).", "RPBE single point on the perfect supercell in our DFT code (243 atoms): 44 s on 16 vCPUs (AMD EPYC).", "r²SCAN stresses of the perfect crystal, for its volume, in our DFT code (9 atoms): 30 s on 8 vCPUs (AMD EPYC).", "r²SCAN relaxation in our DFT code, in which at least one calculation stopped for want of memory: 1,215 s on 16 vCPUs (AMD EPYC).", "r²SCAN relaxation in our DFT code (243 atoms): 24 s on one H100.", "LAK residual resistivity in our DFT code, in which at least one calculation stopped for want of memory: 282 s on 16 vCPUs (AMD EPYC 9R45).", "LAK residual resistivity in our DFT code (243 atoms): 33 s on one H100.", "r²SCAN+SOC residual resistivity in our DFT code, in which at least one calculation stopped for want of memory: 923 s on 16 vCPUs (Intel Xeon).", "r²SCAN+SOC residual resistivity in our DFT code (72 atoms): 37 s on one H100."]}